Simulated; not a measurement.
{"formula": "BaAu4Al4", "space_group": "P4_2/nmc", "property": "Mössbauer parameters", "of": {"nucleus": "197Au"}, "method": {"name": "r²SCAN", "program": "dft", "known_error": "Those of linear gold(I) were 11 to 38% too small, and those of square-planar gold(III) up to 1.9 mm/s off, most of all where the measured one is near zero."}, "notes": ["Spin–orbit coupling is left out, which can move the gradients at and beside Au. In our tests it moved some heavy elements' by next to nothing, and Bi's in Bi₂Se₃ by over half.", "The line was fitted to shifts from −1.47 to +2.45 mm/s, so one outside that range may be further off.", "The remaining notes are on the crystal's structure and ground state.", "Another structure of this formula, one from Alexandria in space group I4/m, lies 58 meV per atom below the crystal."], "values": {"sites": {"Au": {"isomer_shift_mm_per_s": null, "quadrupole_splitting_mm_per_s": -1.77, "Vzz_1e21_V_per_m2": -16.7, "asymmetry": 0.01, "Vzz_axis": "at 45° to its shortest bond (to Al)"}}}, "structure": {"origin_choice": 2, "cell": {"a": 6.459, "c": 8.816}, "sites": [["Ba", "2a", 0.75, 0.25, 0.75], ["Au", "8g", 0.25, 0.0387, 0.572], ["Al", "8g", 0.25, 0.0099, 0.8662]], "relaxed_in": "r²SCAN", "starting_structure": "a calculated one from the Alexandria database"}, "ground_state": {"method": "r²SCAN", "program": "dft", "energy_above_hull_meV_per_atom": 58, "magnetic_order": "none"}, "notes_on_the_results": {"notes": ["The parameters are for atoms at rest. Velocities are for the γ ray of 77.3 keV. The splitting has the sign of eQVzz, for the ground level's tabulated quadrupole moment Q of +547 mb (Stone, IAEA, INDC(NDS)-0833, 2021).", "At Au the isomer shift comes out as +4.81 mm/s.", "By Löwdin's projections in the DFT code, Au's d orbitals hold 9.60 electrons, and dxy + dx²−y² − (dxz + dyz)/2 − dz² is +0.06, with z along the axis of Vzz. These counts move charge from anions to cations, so they compare only between sites with like neighbours, and to about 0.03 electron. A positive imbalance makes Vzz more positive, but uneven p orbitals, which aren't counted, often outweigh it.", "The isomer shift is against a source in Pt, from the density at the nucleus by a straight line that is fitted to the measured shifts of 12 sites. It misses those by nearly a fifth of their range, so the shift isn't given as a value."]}, "run_times": {"this_property": ["r²SCAN single point with electric field gradients (18 atoms, 490 k-points): 1.9 min on 4 vCPUs (Intel Xeon).", "r²SCAN single point with electric field gradients on a coarser k-mesh as a check (18 atoms, 256 k-points): 80 s on 4 vCPUs (Intel Xeon).", "r²SCAN single point (18 atoms, 256 k-points): 16 s on 16 vCPUs (Intel Xeon).", "Together these used 17 vCPU-minutes."]}}